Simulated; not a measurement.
{"formula": "LaPu2N4", "space_group": "Cmc2_1", "property": "a calculation that gave no result", "of": {"calculation": "harmonic phonons", "settings": {"functional": "r2SCAN", "listed": true}}, "method": {"name": "harmonic phonons, for the crystal as relaxed in r²SCAN", "program": "dft"}, "notes": ["The remaining notes are on the crystal's structure and ground state.", "A partly filled 5f shell has several states in r²SCAN, and a calculation can end in one that is up to 0.1 eV per atom above the lowest, with another gap and another ranking of the magnetic orders. An order of the 5f electrons can distort a crystal far more here than it really does: in our tests it strained a cubic one by 3.5%.", "r²SCAN puts the filled 5f levels of plutonium too high and the empty ones too low, so the real gap may be much wider than r²SCAN's.", "The ground state's two gaps alone don't show whether spin–orbit coupling has inverted the bands.", "r²SCAN can choose the wrong magnetic order, or give one to a crystal that really has none."], "caution": "The crystal's structure or ground state is in some doubt; see the notes after the results.", "structure": {"cell": {"a": 3.499, "b": 11.52, "c": 10.689}, "sites": [["La", "4a", 0, 0.1052, 0], ["Pu", "4a", 0, 0.3663, 0.1772], ["Pu", "4a", 0, 0.3667, 0.8141], ["N", "4a", 0, 0.0117, 0.2498], ["N", "4a", 0, 0.2681, 0.6367], ["N", "4a", 0, 0.2839, 0.3438], ["N", "4a", 0, 0.4498, 0.0082]], "relaxed_in": "r²SCAN", "starting_structure": "a calculated one from the Alexandria database"}, "ground_state": {"method": "r²SCAN", "program": "dft", "energy_above_hull_meV_per_atom": 0, "magnetic_order": "ferromagnetic"}, "notes_on_the_results": {"notes": ["It was stopped before it finished.", "The remaining notes are on the crystal's structure and ground state.", "The crystal's relaxation began in space group Cmcm with 14 atoms in the primitive cell, and didn't keep that symmetry.", "The ground state's moments on plutonium are the spins alone, without the orbital moments that spin–orbit coupling brings. The real moments on plutonium, and their order, may be quite different, or they may vanish."]}, "run_times": {"this_calculation": ["r²SCAN single point, 37 runs (spin-polarised): from 2.6 min (14 atoms, 192 k-points) to 22 min (28 atoms, 96 k-points) on 16 vCPUs, summing to 6.9 h.", "r²SCAN single point, 23 runs (28 atoms, 96 k-points, spin-polarised): 14 to 38 min each on 32 vCPUs, summing to 9.6 h.", "r²SCAN single point, with its SCF unconverged, 151 runs (28 atoms, 96 k-points, spin-polarised): 7.8 to 53 min each on 16 vCPUs, summing to 56 h.", "Together these used 1313 vCPU-hours."]}}